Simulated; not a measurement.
{"formula": "Li2ScNpTe4", "space_group": "P2/m", "property": "magnetic ordering temperature, exchange couplings and magnons", "method": {"name": "r²SCAN+rVV10 fit to collinear orders' energies, with a classical Monte Carlo", "program": "The DFT code and UppASD 6.0.2", "known_error": "Our tests had too few crystals with such spins to give its error."}, "notes": ["The couplings are from the energies of collinear orders, with the relaxed crystal held. 20 runs were made, in cells of up to 32 atoms. The k-meshes have 24 to 48 points.", "The Curie–Weiss temperature is much rougher than an ordering temperature, and can have the wrong sign where couplings compete.", "With the same couplings, quantum spins S would have mean-field and Curie–Weiss temperatures (S + 1)/S times as large as these classical ones.", "The remaining notes are on the crystal's structure and ground state.", "A partly filled 5f shell has several states in r²SCAN, and a calculation can end in one that is up to 0.1 eV per atom above the lowest, with another gap and another ranking of the magnetic orders.", "The ground state's moments on neptunium are the spins alone, without the orbital moments that spin–orbit coupling brings. The real moments on neptunium, and their order, may be quite different, or they may vanish.", "With spin–orbit coupling a gap in r²SCAN+rVV10 is usually too narrow, so it needn't be nearer the real one than the gap without.", "r²SCAN+rVV10 can choose the wrong magnetic order, or give one to a crystal that really has none."], "caution": "Some of these results are doubtful; see the notes after them.", "values": {"curie_temperature_K": null}, "structure": {"cell": {"a": 7.443, "b": 4.288, "c": 7.402, "beta": 109.43}, "sites": [["Li", "1a", 0, 0, 0], ["Li", "1e", 0.5, 0.5, 0], ["Sc", "1f", 0, 0.5, 0.5], ["Np", "1g", 0.5, 0, 0.5], ["Te", "2m", 0.234, 0, 0.7476], ["Te", "2n", 0.2319, 0.5, 0.2433]], "relaxed_in": "r²SCAN+rVV10", "starting_structure": "a calculated one from the Alexandria database"}, "ground_state": {"method": "r²SCAN+rVV10", "program": "dft", "energy_above_hull_meV_per_atom": 21, "magnetic_order": "ferromagnetic"}, "notes_on_the_results": {"notes": ["The fit is too poor for any of the figures below to be given as a value. Such a misfit comes from couplings of more than two spins, from orbitals that are filled differently in different orders, or from longer couplings than could be fitted.", "They are fitted to E = −Σ J e·e over pairs of unit vectors, so a positive J favours parallel spins. There are 7 couplings, out to 8.6 Å, which take in those of longer bonds. Of the couplings, 6 are too small to tell from none, and taken as none. The fit misses the energies by 39 meV per spin, where those energies span 210 meV per spin. The spins are Np 4.0 μB, by the orders' net moments. Spin–orbit coupling is left out, and the functional describes the f moments of Np badly, so what follows may be far from the truth.", "The chief couplings in meV, each with the first atom's number of such neighbours: Np–Np +35.4 (2 at 8.58 Å).", "All of one atom's couplings add up to: Np +70.8 meV.", "In the model this order is stable against every small turn, so no spiral, canting or other order lies lower.", "In a classical Monte Carlo (UppASD) it orders at 7.7 K, against 274 K in mean field. Its couplings of over a twentieth of the strongest join the spins only into chains. The Monte Carlo's figure then rests on what little holds the order together, and on the shape of the sample that was simulated, so it isn't given as a value. Whether and where the real crystal orders would also depend on quantum fluctuations and on the anisotropy, which is left out. The Curie–Weiss temperature is +274 K for these classical spins.", "Magnons, by UppASD's linear spin-wave theory without anisotropy: their band is 69 meV wide, and the long waves depend too much on distant couplings to be settled.", "The remaining notes are on the crystal's structure and ground state.", "In r²SCAN+rVV10, a gap as narrow as this crystal's is often half the real one, or less."]}, "run_times": {"this_property": ["r²SCAN+rVV10 single point, 20 runs (spin-polarised): from 44 s (16 atoms, 40 k-points) to 5.9 min (32 atoms, 24 k-points) on 16 vCPUs, summing to 40 min.", "UppASD, classical Heisenberg Monte Carlo temperature scan with the model's ground state and spin waves (1 spin and 1 coupling per cell, supercells of some thousands of spins): 27 s on 16 vCPUs (AMD EPYC).", "Together these used 11 vCPU-hours."]}}